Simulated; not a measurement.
{"formula": "Pb2GaSbS5", "space_group": "Cmc2_1", "property": "Mössbauer parameters", "of": {"nucleus": "121Sb"}, "method": {"name": "r²SCAN", "program": "dft", "known_error": "In our tests its isomer shifts missed 16 measured ones by 0.5 mm/s on average, and its quadrupole couplings missed 83 measured ones of various elements, three of them Sb's, by 10% in the median."}, "notes": ["The parameters are for atoms at rest. Velocities are for the γ ray of 37.13 keV. The coupling is eQVzz, for the ground level's tabulated quadrupole moment Q of −543 mb (Stone, IAEA, INDC(NDS)-0833, 2021).", "The isomer shift is against InSb, from the density at the nucleus by a straight line that is fitted to the measured shifts of 16 sites. In our tests that line put InSb itself at +0.47 mm/s, and not at zero. How well it ranks similar crystals hasn't been tested.", "Spin–orbit coupling is left out, which can move the gradients at and beside Pb and Sb. In our tests it moved some heavy elements' by next to nothing, and Bi's in Bi₂Se₃ by over half.", "The remaining notes are on the crystal's structure and ground state.", "Without spin–orbit coupling, the gap in r²SCAN of a compound of Pb, Bi or Po can be far wider than the real one, as it is in PbTe and Bi₂Te₃.", "With spin–orbit coupling a gap in r²SCAN is usually too narrow, so it needn't be nearer the real one than the gap without."], "caution": "The crystal's structure or ground state is in some doubt; see the notes after the results.", "values": {"sites": {"Sb": {"isomer_shift_mm_per_s": -6.92, "quadrupole_coupling_mm_per_s": 7.28, "Vzz_1e21_V_per_m2": -16.6, "asymmetry": 0.08, "Vzz_axis": "at 15° to its shortest bond (to S)"}}}, "structure": {"cell": {"a": 3.924, "b": 17.78, "c": 12.545}, "sites": [["Pb", "4a", 0, 0.1274, 0], ["Pb", "4a", 0, 0.1135, 0.3492], ["Ga", "4a", 0, 0.452, 0.2739], ["Sb", "4a", 0, 0.2003, 0.6467], ["S", "4a", 0, 0.0098, 0.6853], ["S", "4a", 0, 0.2886, 0.0047], ["S", "4a", 0, 0.3272, 0.3144], ["S", "4a", 0, 0.3379, 0.6683], ["S", "4a", 0, 0.4863, 0.9309]], "relaxed_in": "r²SCAN", "starting_structure": "a calculated one from the Alexandria database"}, "ground_state": {"method": "r²SCAN", "program": "dft", "energy_above_hull_meV_per_atom": 25, "magnetic_order": "none"}, "notes_on_the_results": {"notes": ["By Löwdin's projections, Sb's valence shell holds 1.88 s and 2.32 p electrons, of which the p orbital along the axis of Vzz holds 0.82 electrons, and the two across it 0.75 each on average. These counts move charge from anions to cations, so they compare only between sites with like neighbours, and to about 0.03 electron. In our tests an imbalance of under 0.2 electron followed the gradient poorly. In a few test crystals an s electron was worth about −19 mm/s of shift, and a p electron +1.", "The remaining notes are on the crystal's structure and ground state.", "The crystal's relaxation moved far from the starting structure."]}, "run_times": {"this_property": ["r²SCAN single point with electric field gradients (18 atoms, 120 k-points): 46 s on 4 vCPUs (Intel Xeon).", "r²SCAN single point (18 atoms, 120 k-points): 61 s on 4 vCPUs (Intel Xeon).", "Together these used 7.1 vCPU-minutes."]}}